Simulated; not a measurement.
{"material": "amorphous W₄₀Ni₂₅P₂₅B₁₀", "nominal_atomic_percent": {"B": 10.0, "Ni": 25.0, "P": 25.0, "W": 40.0}, "how_its_cells_were_made": "The learned potential PET-MAD-S 1.6 cooled 6 melts of about 100 atoms (starting temperature 4100 to 4500 K) at 110 to 120 K/ps, with its pressure corrected to DFT's, to 45% of their starting temperature, and then to 300 K in a few ps. VASP, in r²SCAN at one k-point, without spin, then relaxed each glass's atoms and volume at 0 K. So fast a quench leaves more disorder than a real glass has, and the composition may really crystallise or unmix.", "cell": "Number 1 of 6. One cell's values scatter about the glass's.", "atoms_in_the_cell": {"B": 10, "Ni": 24, "P": 24, "W": 39}, "structure": {"method": "A learned potential's quench, relaxed in r²SCAN by VASP.", "cubic_cell_side_angstrom": 10.841, "positions_angstrom": {"B": [[6.42, 1.48, 4.52], [4.54, 3.24, 4.66], [1.77, 8.67, 10.07], [8.11, 9.68, 2.46], [9.65, 1.46, 0.85], [0.08, 5.81, 9.93], [10.3, 0.68, 4.79], [7.74, 1.93, 5.64], [0.57, 9.42, 1.97], [0.48, 1.69, 3.83]], "Ni": [[0.05, 4.59, 0.72], [7.35, 6.93, 4.85], [4.77, 5.15, 5.61], [4.02, 5.08, 8.09], [9.46, 2.43, 4.57], [6.71, 4.81, 1.41], [9.81, 7.01, 5.43], [2.98, 3.29, 6.22], [3.7, 8.95, 9.32], [8.42, 3.74, 6.33], [5.05, 10.44, 0.18], [7.82, 2.28, 8.04], [2.37, 9.71, 5.6], [10.53, 2.75, 2.33], [9.67, 8.4, 1.71], [5.24, 2.21, 3.01], [9.42, 1.01, 6.68], [0.79, 3.71, 4.68], [9.73, 4.09, 9.48], [4.47, 4.62, 3.08], [7.76, 4.77, 8.49], [0.77, 1.8, 0.2], [1.43, 10.6, 3.55], [0.84, 1.03, 8.38]], "P": [[5.51, 10.11, 8.86], [4.51, 4.85, 0.79], [5.18, 7.38, 5.11], [3.42, 0.38, 2.82], [3.08, 7.16, 2.44], [0.76, 7.48, 6.51], [8.77, 4.18, 1.99], [5.84, 9.87, 4.96], [2.71, 4.99, 4.72], [5.83, 3.89, 8.83], [1.89, 4.56, 7.8], [1.73, 3.21, 1.5], [0.69, 3.03, 9.27], [6.05, 1.64, 0.98], [9.01, 8.24, 3.81], [10.21, 10.24, 8.04], [6.23, 5.97, 3.19], [9.94, 4.86, 5.29], [4.63, 7.15, 8.42], [6.92, 5.32, 6.4], [8.33, 9.18, 6.58], [3.52, 2.38, 9.37], [5.04, 8.64, 1.5], [7.61, 8.04, 10.21]], "W": [[3.53, 6.96, 0.06], [6.52, 0.35, 6.87], [5.72, 2.87, 6.54], [2.63, 2.49, 3.58], [3.6, 1.81, 0.89], [1.08, 8.05, 3.74], [4.18, 0.93, 5.14], [2.44, 4.42, 10.33], [4.55, 9.1, 6.82], [1.35, 1.22, 5.86], [7.18, 7.61, 1.76], [10.58, 9.55, 5.55], [0.07, 10.19, 10.77], [6.12, 6.0, 10.02], [7.83, 2.01, 2.64], [3.47, 0.66, 7.61], [1.68, 5.29, 2.59], [7.8, 3.02, 10.73], [7.85, 7.19, 7.83], [9.46, 1.48, 9.51], [6.89, 3.92, 4.23], [3.06, 7.01, 6.26], [7.9, 0.07, 0.56], [2.53, 0.17, 10.07], [8.84, 6.08, 0.21], [0.84, 7.16, 0.78], [8.13, 10.58, 4.59], [10.05, 5.86, 7.77], [1.79, 6.76, 8.78], [8.05, 10.01, 8.91], [1.54, 9.41, 7.88], [6.05, 10.56, 2.68], [5.8, 1.6, 9.41], [9.94, 0.18, 2.59], [10.03, 5.97, 2.93], [10.81, 3.23, 7.05], [3.87, 8.93, 3.81], [2.69, 9.43, 1.24], [10.17, 8.03, 9.55]]}}, "density": {"method": "The volume that VASP's r²SCAN gave after the learned potential's quench.", "known_error": "Against 31 measured amorphous metals it was 3% high on average, and its root-mean-square error in a change was 9%.", "g_per_cm3": 12.3}, "resistivity": {"method": "Calculated by the Kubo–Greenwood formula, in r²SCAN without spin, by our plane-wave PAW DFT code, at 500 eV on a shifted 3×3×3 mesh. The formula's delta function is broadened to a half-width of 0.1 eV at 1/e of its height. The conductivity is averaged over the axes. The structure is VASP's relaxed one, with no thermal motion, so the temperature enters only by the Fermi function. Spin–orbit coupling, localisation beyond the cell, and a real sample's impurities, voids and surfaces are left out.", "known_error": "It narrowly missed our bar on 93 measured amorphous metals with under 40% of Mn, Fe and Co. It was about 10% low on average, and the root-mean-square error of the logarithm was 26% (32% among films), against 53% for one constant. By a split made afterwards, the 71 that are based on transition metals give 21% against 28%, with 83% of clearly different pairs in the right order, where our bar is 85%. All ten that measure over 300 µΩ cm came out at 0.4 to 0.7 of that. Only one of the 93 held nitrogen, and none was a boride or phosphide of an early transition metal.", "cautions": ["Some of these results are doubtful; see the notes after them."], "at_300_k_microohm_cm": 209.0, "at_other_broadenings_microohm_cm": {"0.05 eV": 247.0, "0.2 eV": 192.0, "0.4 eV": 180.0}, "notes_on_the_results": {"cautions": ["In this cell, the program found no broadening at which the conductivity is level at 300 K.", "The ten checked alloys that were calculated at over 200 µΩ cm came out at 0.5 to 1.4 of their measured values, and mostly too low."]}}, "density_of_states": {"method": "Our sums over the same levels, in r²SCAN without spin, by our plane-wave PAW DFT code, each broadened by exp(−x²/s²) with s = 0.15 eV, and counting both spins.", "known_error": "It wasn't checked against measurements. A measured Sommerfeld coefficient is larger than the bare one, by the electrons' coupling to vibrations and spins.", "at_the_fermi_level_per_ev_and_atom": 0.49}, "run_times": ["r²SCAN ground state and Kubo–Greenwood sums in our DFT code (97 atoms): 168 s on 16 vCPUs (AMD EPYC)."]}